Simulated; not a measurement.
{"formula": "ScMg2Pd9", "space_group": "P4/mmm", "property": "plasma frequency and Fermi velocity", "method": {"name": "r²SCAN", "program": "The DFT code and BoltzTraP2 26.3.1", "known_error": "In our tests on 28 metals, its plasma frequencies missed the measured ones by 13% in the median and were mostly too high, most of all in the magnets Fe and FeSn, at 1.7 and 2.6 times the measured."}, "notes": ["BoltzTraP2 interpolated the bands from 4908 irreducible k-points. The sums over the Fermi surface are at 300 K, without spin–orbit coupling. The plasma frequency is Drude's, unscreened. All electrons are taken to have one mean free path λ, which isn't calculated. Correlations that make electrons heavier are left out."], "structure": {"cell": {"a": 3.951, "c": 11.818}, "sites": [["Sc", "1a", 0, 0, 0], ["Mg", "2g", 0, 0, 0.3356], ["Pd", "1c", 0.5, 0.5, 0], ["Pd", "2e", 0, 0.5, 0.5], ["Pd", "2h", 0.5, 0.5, 0.3335], ["Pd", "4i", 0, 0.5, 0.1683]], "relaxed_in": "r²SCAN", "starting_structure": "a calculated one from the Alexandria database"}, "values": {"plasma_frequency_eV": 4.68, "rms_fermi_velocity_1e5_m_per_s": 3.6, "resistivity_times_mean_free_path_1e-16_ohm_m2": 9.95, "lowest_plasma_frequency_eV": 4.42, "highest_plasma_frequency_eV": 4.81, "resistivity_times_mean_free_path_along_best_axis_1e-16_ohm_m2": 9.74, "resistivity_times_mean_free_path_along_worst_axis_1e-16_ohm_m2": 10.4}, "ground_state": {"method": "r²SCAN", "program": "dft", "energy_above_hull_meV_per_atom": 10, "magnetic_order": "none"}, "notes_on_the_results": {"notes": ["The plasma frequency is 4.81 eV in the ab plane and 4.42 along c, with a root mean square of 4.68. On their own k-mesh, these sums have 1.00 states per eV and atom at the Fermi level.", "The resistivity times λ is 9.74 × 10⁻¹⁶ Ω m² in the ab plane and 10.4 along c, with a harmonic mean of 9.95."]}, "run_times": {"this_property": ["r²SCAN single point with band energies (12 atoms, 256 k-points, bands at 56 k-points): 25 s on 4 vCPUs (AMD EPYC).", "r²SCAN single point with band energies, 17 runs (12 atoms, 256 k-points): from 12 s (bands at 126 k-points) to 29 s (bands at 320 k-points) on 16 vCPUs (AMD EPYC), summing to 6.5 min.", "BoltzTraP2, band interpolation and Boltzmann transport, 5 runs (12 atoms, 9 bands): from 7 s (56 irreducible k-points) to 31 s (1,800 irreducible k-points) on 4 vCPUs (AMD EPYC), summing to 67 s.", "BoltzTraP2, band interpolation and Boltzmann transport (12 atoms, 9 bands, 4,908 irreducible k-points): 2.0 min on 32 vCPUs (AMD EPYC).", "Together these used 2.9 vCPU-hours."]}}